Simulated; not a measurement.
{"material": "amorphous SiO₂/largely crystalline HfO₂ with an oxide layer of 75% Na and 25% Dy", "family": "dipole layers between amorphous silica and largely crystalline hafnia", "design": {"dopant": "Na", "codopant": "Dy", "share": 25}, "added_cations_1e14_per_cm2": {"Dy": 1.81, "Na": 5.44}, "method": "Learned potentials made this structure. NEP89 quenched the two films, and PET-MAD relaxed them, and then, with every mass set to 25 u, melted the middle of the stack at 5000 K, held it at 3200 K for 4.5 ps, cooled it to 1400 K in 9 ps and then to 100 K, and relaxed it. r²SCAN in our DFT code at 500 eV (PAW, Γ point, dipole correction) then relaxed it for up to 12 steps, towards 0.12 eV/Å. Atoms tagged 0 stayed where the potentials put them, and those tagged 2 moved as one body. The undoped stacks' and crystalline oxides' values were calculated beforehand in our DFT code, with the same PAW files. A threshold shift is the vacuum step of a blank, which is the same stack with a layer of HfO₂, less this stack's. The learned potential is poor for open 4f shells, so it melted Y in place of Dy, and only the DFT relaxation tells the two apart. There Dy is trivalent, with its 4f electrons held in the core, so their levels are left out of the gap.", "check_against_measurements": "This method missed its check: for six elements, differences between mean shifts were 0.32 V off, where 0.25 was allowed and predicting no change gives 0.44. That supports a large change's direction, and not its size. The other quantities are unchecked. Measured with Dy alone, in other stacks: about −0.25 V from a 1 nm cap, of which an unknown share reached the interface (Van Elshocht et al., Journal of Vacuum Science and Technology B 27, 209, 2009). No measured shift was compared for Na.", "limits": "There is no silicon channel, gate metal or fixed charge, and the layer was put at the interface by hand. The potentials have no explicit long-range electrostatics. PET-MAD's energies favour large dipoles more than r²SCAN's do, so it probably exaggerates differences between layers. The slab's free faces can set its gap. The melt's height is fixed by an assumed volume for each oxide, which the added thickness mostly repeats.", "note": "This is one small glass. Its step scatters from glass to glass by 0.6 to 1.2 V, depending on the layer, so only the mean of many is a prediction. A state's shares are as our DFT code divides it among the atoms, and another division would give other shares.", "caution": "Some of these results are doubtful; see the notes after them.", "zero_of_the_shifts": "The blank only adds HfO₂ to HfO₂, which should shift nothing, yet its vacuum step lies 0.26 ± 0.05 V from that of the stack with no layer, for an unknown cause. So the zero of these shifts is unsure by about that much, and those from the blank were mostly more negative than the measured ones.", "threshold_shift_of_all_cells_V": {"mean": -1.34, "standard_error": 0.082, "cells": 127, "mean_from_the_stack_with_no_layer": -1.087}, "r2SCAN": {"vacuum_step_hafnia_less_silica_eV": -0.192, "slab_gap_eV": 3.879, "highest_filled_state_shares": {"O": 0.93, "Si": 0.0, "Hf": 0.04, "Na": 0.02, "Dy": 0.0}, "lowest_empty_state_shares": {"O": 0.7, "Si": 0.25, "Hf": 0.0, "Na": 0.03, "Dy": 0.02}, "threshold_shift_V": -0.815, "largest_force_left_eV_per_angstrom": 0.087, "dopants": {"Dy": {"effective_coordination_number": 5.07, "oxygen_bond_angstrom": 2.279, "share_of_its_oxygens_on_Si": 0.77, "share_of_its_oxygens_on_Hf": 0.38}, "Na": {"effective_coordination_number": 4.06, "oxygen_bond_angstrom": 2.325, "share_of_its_oxygens_on_Si": 0.59, "share_of_its_oxygens_on_Hf": 0.5}}, "Si_O_Si_bridges": 42, "oxygens_on_one_Si": 12, "O_O_bonds": 0}, "structure_from_the_learned_potentials": {"cell_angstrom": [10.5, 10.5, 28.0], "elements": "O Si O Si O O O O O O Si O Si O O O O Si O Si O O O Si O O Si O O O O Si Si Si O O Si O Si O O O O O O O Si Si Si O Si O Si Si O Si O O O O Si O Si Si O O O O O O Si O O Hf O O Hf Hf Hf Hf O Hf O O Hf O Hf Hf Hf Hf O Hf O O O Hf O O Hf Hf O O O O O O O O O O O Hf Hf O O O O O Hf O Hf Hf O Hf Hf O O O Hf O O O O O O O Hf O O O O O O O Na O Dy O O Na Na Na Na O O Dy O Na", "tags": "01110011101001001010010001100110000011100011000111010000011110111111101121121222211212222111122112211222212212121121222121121112222112111112121111111111111111", "positions_angstrom": [[3.092, 1.121, 7.366], [9.427, 0.364, 11.104], [5.318, 5.975, 9.538], [6.948, 9.16, 10.852], [2.183, 6.984, 5.575], [3.866, 6.94, 7.616], [1.69, 2.218, 9.378], [8.36, 9.71, 11.506], [2.656, 9.355, 11.852], [9.058, 6.115, 8.284], [1.738, 9.448, 10.608], [5.565, 9.463, 7.208], [1.804, 0.98, 8.332], [2.622, 5.758, 9.66], [3.583, 2.873, 5.552], [0.832, 9.074, 6.214], [9.013, 1.152, 9.735], [8.568, 6.41, 6.774], [2.13, 10.105, 9.158], [7.041, 9.083, 7.77], [3.903, 4.361, 7.849], [0.826, 2.551, 14.801], [1.005, 6.893, 7.887], [4.42, 4.039, 6.335], [9.868, 6.897, 5.884], [6.269, 7.825, 11.4], [6.193, 1.483, 11.348], [9.535, 0.22, 5.206], [8.294, 2.97, 7.835], [5.295, 8.486, 15.469], [5.98, 10.45, 10.895], [8.001, 0.454, 5.738], [0.483, 0.132, 5.94], [3.167, 1.306, 5.761], [6.786, 10.088, 5.0], [8.024, 4.979, 6.151], [4.235, 3.733, 15.456], [7.82, 5.989, 10.549], [9.056, 5.412, 9.744], [7.524, 7.674, 7.016], [7.779, 2.079, 5.56], [0.487, 0.898, 7.387], [7.27, 8.858, 9.304], [0.133, 5.611, 10.178], [7.997, 10.326, 7.267], [5.934, 3.531, 6.542], [3.774, 6.914, 5.971], [8.241, 2.526, 9.388], [3.802, 1.941, 13.016], [0.39, 10.3, 11.04], [7.532, 3.424, 6.483], [4.552, 2.978, 14.036], [3.947, 5.738, 8.722], [5.308, 9.598, 5.611], [4.627, 8.132, 5.26], [0.841, 7.464, 6.363], [4.285, 0.281, 5.194], [6.752, 2.366, 10.052], [9.606, 1.625, 12.197], [8.492, 3.367, 14.044], [8.5, 1.894, 13.454], [4.343, 5.45, 5.507], [1.236, 6.607, 9.452], [6.206, 6.217, 10.954], [9.073, 3.77, 10.056], [0.359, 4.92, 15.573], [2.357, 2.254, 12.405], [1.15, 7.945, 10.285], [7.109, 1.579, 12.658], [1.712, 0.873, 5.129], [1.318, 4.082, 14.494], [2.802, 4.428, 15.117], [3.707, 3.11, 20.993], [4.404, 10.205, 15.5], [9.778, 4.479, 18.006], [8.908, 8.356, 22.948], [8.959, 6.512, 18.787], [10.204, 3.105, 22.576], [2.293, 8.358, 21.475], [4.956, 3.106, 22.577], [6.428, 10.106, 21.185], [6.291, 1.262, 17.571], [5.499, 6.97, 17.967], [8.957, 6.605, 20.99], [8.705, 3.088, 18.931], [8.907, 1.358, 22.947], [10.204, 6.605, 22.575], [10.206, 10.104, 22.576], [7.541, 1.356, 21.472], [1.213, 5.192, 17.462], [2.887, 8.395, 19.301], [3.408, 3.073, 18.721], [5.433, 9.786, 17.869], [8.956, 10.104, 20.99], [3.658, 8.358, 22.951], [6.691, 8.339, 16.858], [2.988, 10.244, 16.92], [3.658, 4.862, 22.952], [2.292, 4.859, 21.476], [3.74, 6.542, 18.832], [8.123, 8.383, 19.169], [0.849, 4.856, 22.998], [3.658, 1.359, 22.95], [8.908, 4.857, 22.948], [1.179, 6.608, 21.187], [0.571, 9.076, 14.648], [8.958, 3.106, 20.989], [6.101, 8.355, 22.996], [9.735, 1.711, 17.918], [6.43, 3.105, 21.187], [4.808, 4.648, 18.787], [4.956, 10.105, 22.577], [9.485, 9.637, 15.54], [4.28, 2.799, 16.788], [6.1, 1.355, 22.998], [0.249, 6.855, 18.231], [1.179, 3.106, 21.188], [1.179, 10.108, 21.188], [7.542, 4.856, 21.472], [10.349, 9.67, 17.395], [2.291, 1.357, 21.476], [9.04, 10.25, 18.732], [2.397, 1.285, 19.355], [7.541, 8.356, 21.472], [3.702, 10.244, 18.837], [5.439, 4.807, 15.731], [7.641, 4.896, 19.374], [3.707, 10.107, 20.992], [4.955, 6.605, 22.576], [6.428, 6.605, 21.185], [3.708, 6.608, 20.992], [7.662, 1.29, 19.366], [7.329, 3.132, 17.366], [0.85, 8.356, 23.0], [5.664, 5.274, 12.044], [4.863, 1.528, 18.93], [6.294, 5.063, 17.537], [1.804, 3.297, 17.56], [2.366, 4.956, 19.375], [0.85, 1.355, 23.0], [2.741, 6.437, 17.162], [6.1, 4.854, 22.998], [7.783, 10.254, 17.2], [3.742, 0.532, 13.81], [4.009, 2.506, 9.458], [4.726, 2.036, 11.638], [0.867, 3.236, 11.306], [7.779, 6.421, 17.162], [5.87, 0.93, 15.696], [1.748, 7.671, 13.194], [1.303, 1.163, 17.178], [1.58, 8.362, 16.912], [6.562, 4.504, 13.771], [8.101, 8.327, 15.42], [8.927, 0.931, 14.681], [9.57, 3.08, 15.954], [1.082, 4.591, 12.98], [1.437, 0.293, 13.398]]}, "structure_after_r2SCAN": {"cell_angstrom": [10.5, 10.5, 28.0], "elements": "O Si O Si O O O O O O Si O Si O O O O Si O Si O O O Si O O Si O O O O Si Si Si O O Si O Si O O O O O O O Si Si Si O Si O Si Si O Si O O O O Si O Si Si O O O O O O Si O O Hf O O Hf Hf Hf Hf O Hf O O Hf O Hf Hf Hf Hf O Hf O O O Hf O O Hf Hf O O O O O O O O O O O Hf Hf O O O O O Hf O Hf Hf O Hf Hf O O O Hf O O O O O O O Hf O O O O O O O Na O Dy O O Na Na Na Na O O Dy O Na", "tags": "01110011101001001010010001100110000011100011000111010000011110111111101121121222211212222111122112211222212212121121222121121112222112111112121111111111111111", "positions_angstrom": [[3.092, 1.121, 7.366], [9.395, 0.393, 11.103], [5.331, 5.99, 9.501], [6.919, 9.182, 10.859], [2.183, 6.984, 5.575], [3.866, 6.94, 7.616], [1.654, 2.232, 9.351], [8.33, 9.739, 11.518], [2.6, 9.339, 11.846], [9.058, 6.115, 8.284], [1.693, 9.446, 10.598], [5.565, 9.463, 7.208], [1.804, 0.98, 8.332], [2.619, 5.772, 9.655], [3.583, 2.873, 5.552], [0.832, 9.074, 6.214], [8.972, 1.169, 9.732], [8.568, 6.41, 6.774], [2.108, 10.099, 9.152], [7.041, 9.083, 7.77], [3.903, 4.361, 7.849], [0.71, 2.784, 14.66], [1.005, 6.893, 7.887], [4.42, 4.039, 6.335], [9.868, 6.897, 5.884], [6.234, 7.84, 11.385], [6.136, 1.516, 11.294], [9.535, 0.22, 5.206], [8.294, 2.97, 7.835], [5.16, 8.68, 15.334], [5.944, 10.465, 10.9], [8.001, 0.454, 5.738], [0.483, 0.132, 5.94], [3.167, 1.306, 5.761], [6.786, 10.088, 5.0], [8.024, 4.979, 6.151], [4.12, 3.987, 15.287], [7.825, 6.064, 10.54], [9.033, 5.431, 9.744], [7.524, 7.674, 7.016], [7.779, 2.079, 5.56], [0.487, 0.898, 7.387], [7.258, 8.887, 9.309], [0.124, 5.583, 10.141], [7.997, 10.326, 7.267], [5.934, 3.531, 6.542], [3.774, 6.914, 5.971], [8.195, 2.535, 9.381], [3.738, 2.102, 12.94], [0.35, 10.319, 11.012], [7.532, 3.424, 6.483], [4.478, 3.162, 13.925], [3.947, 5.738, 8.722], [5.308, 9.598, 5.611], [4.627, 8.132, 5.26], [0.841, 7.464, 6.363], [4.285, 0.281, 5.194], [6.686, 2.359, 9.968], [9.589, 1.679, 12.165], [8.45, 3.568, 13.856], [8.445, 2.062, 13.363], [4.343, 5.45, 5.507], [1.224, 6.608, 9.452], [6.2, 6.235, 10.93], [8.993, 3.794, 10.068], [0.238, 5.165, 15.408], [2.317, 2.441, 12.292], [1.078, 7.951, 10.264], [7.09, 1.661, 12.566], [1.712, 0.873, 5.129], [1.204, 4.311, 14.349], [2.699, 4.666, 14.906], [3.452, 3.377, 20.828], [4.24, 10.374, 15.415], [9.567, 4.74, 17.843], [8.653, 8.623, 22.783], [8.732, 6.769, 18.632], [9.95, 3.372, 22.411], [2.038, 8.625, 21.31], [4.702, 3.373, 22.412], [6.173, 10.373, 21.021], [6.075, 1.535, 17.4], [5.288, 7.227, 17.846], [8.702, 6.872, 20.825], [8.48, 3.352, 18.767], [8.652, 1.625, 22.783], [9.949, 6.872, 22.411], [9.951, 10.372, 22.412], [7.286, 1.623, 21.307], [1.002, 5.468, 17.341], [2.655, 8.657, 19.132], [3.19, 3.332, 18.554], [5.199, 10.052, 17.673], [8.702, 10.372, 20.826], [3.404, 8.626, 22.786], [6.526, 8.572, 16.745], [2.762, 10.487, 16.772], [3.403, 5.129, 22.787], [2.037, 5.126, 21.311], [3.522, 6.812, 18.678], [7.879, 8.638, 18.972], [0.594, 5.123, 22.833], [3.403, 1.626, 22.785], [8.653, 5.124, 22.784], [0.924, 6.875, 21.022], [0.399, 9.266, 14.539], [8.703, 3.373, 20.824], [5.846, 8.622, 22.831], [9.529, 1.978, 17.773], [6.175, 3.372, 21.022], [4.573, 4.919, 18.658], [4.701, 10.372, 22.412], [9.338, 9.852, 15.45], [4.14, 3.094, 16.652], [5.845, 1.622, 22.834], [0.018, 7.129, 18.083], [0.924, 3.373, 21.024], [0.924, 10.375, 21.023], [7.288, 5.123, 21.307], [10.163, 9.938, 17.304], [2.036, 1.624, 21.311], [8.813, 10.526, 18.587], [2.166, 1.55, 19.184], [7.286, 8.623, 21.308], [3.474, 10.51, 18.676], [5.288, 5.089, 15.566], [7.405, 5.146, 19.21], [3.452, 10.374, 20.827], [4.7, 6.872, 22.411], [6.173, 6.872, 21.02], [3.453, 6.876, 20.827], [7.428, 1.57, 19.201], [7.129, 3.394, 17.187], [0.595, 8.623, 22.835], [5.678, 5.23, 11.967], [4.641, 1.782, 18.768], [6.065, 5.305, 17.41], [1.605, 3.56, 17.364], [2.119, 5.225, 19.205], [0.595, 1.622, 22.835], [2.539, 6.689, 16.997], [5.845, 5.122, 22.833], [7.577, 10.518, 17.058], [3.608, 0.698, 13.716], [3.886, 2.657, 9.553], [4.683, 2.086, 11.581], [0.761, 3.338, 11.262], [7.552, 6.644, 17.015], [5.67, 1.153, 15.538], [1.534, 7.721, 13.217], [1.105, 1.412, 17.024], [1.381, 8.624, 16.848], [6.632, 4.87, 13.799], [7.962, 8.542, 15.336], [8.817, 1.179, 14.656], [9.457, 3.33, 15.832], [0.963, 4.795, 12.828], [1.385, 0.393, 13.286]]}, "notes_on_the_results": {"known_limit": "Where our DFT code holds a lanthanide's 4f shell in the core, it uses pslibrary's PAW files with an added f projector. That projector was set by agreement with VASP, so a repeat in VASP isn't wholly independent. "}, "run_times": ["melt and quench of 2 cells with the learned potential PET-MAD, 64 runs (158 atoms): 2,603 to 5,170 s each on 4 vCPUs (AMD EPYC, Intel Xeon).", "r²SCAN relaxation in our DFT code, 127 runs (158 atoms): 119 to 779 s each on 16 vCPUs (AMD EPYC, Intel Xeon).", "HSE06 single point in our DFT code, 4 runs (158 atoms): 431 to 1,361 s each on 16 vCPUs (AMD EPYC, Intel Xeon)."]}